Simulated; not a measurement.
{"formula": "Ba2Sr6Ca", "space_group": "C2/m", "property": "magnetic ground state among collinear orders", "method": {"name": "r²SCAN", "program": "dft", "known_error": "On metals with no moment on V to Ni or in an f shell in our tests, it told rightly whether a magnet has a net moment or is an antiferromagnet in 4 of 7, gave moments to 7 of 18 that have no magnetic order, and made weak magnets' moments several times too large. Its competing phases and elements may have used any of our builds. Put on one zero, their energies agreed within 0.13 meV per atom in nine of ten, but about one magnetic run in fifty ended in another state."}, "caution": "Some of these results are doubtful; see the notes after them.", "values": {"magnetic_order": "ferromagnetic", "kind_of_order_is_decided_in_this_method": false, "net_moment_μB_per_formula_unit": 0.54, "magnetisation_T": 0.012, "spin_polarisation_at_fermi_level_percent": -21, "list_of_orders": [{"order": "parallel spins with another filling of the orbitals", "energy_meV_per_magnetic_atom": -7.1}, {"order": "parallel spins", "energy_meV_per_magnetic_atom": 0}, {"order": "spins opposed in all of the Ba–Ba pairs at 4.57 Å (0.2 μB on Ba)", "energy_meV_per_magnetic_atom": 47}, {"order": "no moments", "energy_meV_per_magnetic_atom": 66}]}, "structure": {"cell": {"a": 10.739, "b": 21.332, "c": 4.572, "beta": 100.29}, "sites": [["Ba", "4g", 0, 0.1596, 0], ["Sr", "4i", 0.3259, 0, 0.1633], ["Sr", "8j", 0.1632, 0.3361, 0.3315], ["Ca", "2c", 0, 0, 0.5]], "relaxed_in": "r²SCAN", "starting_structure": "a calculated one from the Alexandria database"}, "ground_state": {"method": "r²SCAN", "program": "dft", "energy_above_hull_meV_per_atom": 38}, "notes_on_the_results": {"notes": ["By their coarse meshes of k-points, the list's energies can be several meV off.", "The polarisation is averaged over about 0.1 eV, and is negative since it favours the minority spin.", "Another structure of this formula, one from Alexandria in space group C2/m too but with its atoms arranged differently, lies 26 meV per atom below the crystal.", "The moment lies between the atoms. DFT often gives a metal weak moments that the real one lacks, so this one's may not be real.", "This is the lowest state, but for one that is told of below, found from seven collinear starts. The list's distances and energies, per magnetic atom, are from rougher runs with fewer k-points, on the structure relaxed from parallel spins. With the two compared states relaxed and with the full k-points, the best other state lies 48 meV per magnetic atom higher. Most of the moment lies outside the spheres of the atoms that count as magnetic, so these energies aren't couplings between those atoms' spins. The atoms that count as magnetic here are 1/3 of the Sr and all of the Ca.", "In the search of magnetic orders, one start lost its moments as it relaxed, and ended about 36 meV per atom below the ground state that is given, in another structure. So the crystal has a lower form."]}}